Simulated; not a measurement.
{"material": "amorphous Sn₇₆Mg₂₄ oxide", "nominal_atomic_percent": {"Mg": 8.7, "O": 63.77, "Sn": 27.54}, "how_its_cells_were_made": "The learned potential PET-MAD-S 1.6 cooled 6 melts of about 101 atoms (starting temperature 3400 to 3900 K) at 75 to 230 K/ps, with its pressure corrected to DFT's, to 45% of their starting temperature, and then to 300 K in a few ps. VASP, in r²SCAN+rVV10 without spin, then relaxed each glass's atoms and volume at 0 K. Springs kept the hot anions from pairing. So fast a quench leaves more disorder than a real glass has, and the composition may really crystallise or unmix.", "cells": 6, "density": {"method": "The volume that VASP's r²SCAN+rVV10 gave after the learned potential's quench.", "known_error": "It was 4% from the measured density (root mean square) in 45 oxide glasses and dense films.", "g_per_cm3": 6.0}, "thermal_conductivity": {"method": "Calculated by the harmonic theory of Allen and Feldman, in r²SCAN+rVV10 without spin, by our plane-wave PAW DFT code. That relaxed each cell's atoms again at its volume, to 0.003 eV/Å, and found its force constants by perturbation theory, at 500 eV and Γ. They were interpolated to 4×4×4 wavevectors, with the long-ranged forces of the Born charges. A mode's diffusivity sums its couplings to the others by the heat flux, and we gave that sum's delta function a Gaussian's standard deviation of 1.1 to 1.2 meV, which is four spacings of the lower half of the modes. The modes have Bose–Einstein statistics, and the structure is frozen at every temperature. Anharmonicity, the long free paths of sound waves, any electrons' heat and a film's interfaces are left out.", "known_error": "It usually reads low, and it failed its check on films. For about 55 bulk oxide glasses at room temperature, it gave a median 0.8 of the measured value, and 0.65 to 1.1 for eight in ten. About a quarter of those were measured as diffusivities, which we multiplied by our own heat capacities. For 19 oxide and nitride films the median was 0.8 too, but that range was 0.5 to 1.6, and it predicted the changes between one laboratory's films no better than assuming none. In–Zn and In–Ga–Zn oxides read 0.45 to 0.75, and no oxide of Hf or Zr could be checked. Other temperatures are nearly unchecked, and the cold values can be much lower still, as Si₃N₄'s was at 100 K.", "numerical_tests": "In tests on three to fourteen oxide cells each, other k-points, a higher cutoff or HSE06 moved the value at 300 K by under 2%. Twice the atoms moved Al₂O₃'s by 2%, and SiO₂'s by −1 ± 8%. VASP's force constants, with our own sum, agreed within 3% in two cells.", "cautions": ["Some of these results are doubtful; see the notes after them."], "at_300_k_w_per_m_k": 0.832, "its_standard_error_over_the_cells": 0.02, "by_cell_at_300_k_w_per_m_k": {"1": 0.86, "2": 0.835, "3": 0.822, "4": 0.805, "5": 0.776, "6": 0.895}, "thermal_diffusivity_at_300_k_mm2_per_s": 0.334, "by_temperature_w_per_m_k": {"100 K": 0.426, "150 K": 0.583, "200 K": 0.696, "250 K": 0.776, "300 K": 0.832, "400 K": 0.902, "500 K": 0.941, "600 K": 0.964}, "notes_on_the_results": {"cautions": ["In cell 6, some interpolated modes away from Γ are imaginary, and are left out."]}}, "minimum_thermal_conductivity": {"method": "Cahill and Pohl's formula, for comparison, with the speeds of sound from Voigt's averages of VASP's r²SCAN+rVV10 elastic constants. For those a learned potential proposed how the ions follow a strain.", "known_error": "For about 75 oxides and nitrides, the value at 300 K was a median 1.0 times the measured one, and 0.7 to 1.6 for eight in ten. Such cells' Young's moduli average about a fifth under the measured ones, so the speeds are probably a tenth low.", "longitudinal_and_transverse_speeds_km_per_s": [5.38, 2.84], "at_300_k_w_per_m_k": 1.0, "at_high_temperature_w_per_m_k": 1.1}, "thermodynamics": {"method": "Our harmonic sums over the same r²SCAN+rVV10 modes of our DFT code, at constant volume.", "known_error": "They weren't checked against measurements. They leave out anharmonicity, expansion, the glass transition and the configurational entropy.", "heat_capacity_j_per_g_k": {"100 K": 0.164, "150 K": 0.253, "200 K": 0.324, "250 K": 0.377, "300 K": 0.416, "400 K": 0.465, "500 K": 0.494, "600 K": 0.51}, "vibrational_entropy_at_300_k_j_per_k_and_mole_of_atoms": 19.0, "zero_point_energy_mev_per_atom": 69.4}, "vibrations": {"method": "Our sums over the same harmonic r²SCAN+rVV10 modes and Allen–Feldman diffusivities of our DFT code, with the cells pooled. A participation ratio is 1 where all atoms share a mode's energy equally.", "known_error": "They weren't checked against measurements. In four cells of various glasses, VASP's wavenumbers agreed within about 5 cm⁻¹ (root mean square). So small a cell describes the lowest band poorly, and overstates a localised mode's participation ratio.", "columns": ["per cent of the modes", "their mean diffusivity in mm²/s", "per cent of the conductivity at 300 K", "their mean participation ratio at Γ", "per cent of the infrared intensity at Γ, by the Born charges of every cell"], "by_wavenumber_per_cm": {"0 to 50": [1.3, 1.04, 5.4, 0.19, 0.3], "50 to 100": [6.1, 0.578, 13.9, 0.26, 0.9], "100 to 150": [9.1, 0.452, 15.9, 0.3, 1.9], "150 to 200": [9.4, 0.386, 13.6, 0.36, 4.1], "200 to 250": [8.9, 0.332, 10.7, 0.39, 6.3], "250 to 300": [7.8, 0.286, 7.8, 0.38, 7.1], "300 to 350": [7.4, 0.257, 6.2, 0.35, 8.8], "350 to 400": [6.8, 0.217, 4.5, 0.31, 8.7], "400 to 450": [6.6, 0.221, 4.2, 0.29, 11.3], "450 to 500": [6.9, 0.257, 4.7, 0.29, 13.9], "500 to 550": [6.5, 0.272, 4.3, 0.28, 11.8], "550 to 600": [5.6, 0.255, 3.1, 0.26, 8.0], "600 to 650": [5.0, 0.249, 2.5, 0.23, 7.1], "650 to 700": [5.1, 0.202, 1.8, 0.19, 4.4], "700 to 750": [4.4, 0.153, 1.1, 0.15, 3.1], "750 to 800": [2.4, 0.077, 0.3, 0.07, 1.5], "800 to 850": [0.6, 0.019, 0.0, 0.02, 0.6], "850 to 900": [0.2, 0.032, 0.0, 0.02, 0.3]}}, "dielectric_response": {"method": "Perturbation theory in r²SCAN+rVV10 by our DFT code, on a shifted 2×2×2 mesh, with the ions' part from the harmonic modes at Γ. One soft mode can dominate that part in a cell, so these are medians over every cell.", "known_error": "These weren't themselves checked against measurements. In 356 oxide cells both constants were a median 2% above those of a method in VASP, whose static constant erred by about 25% against measured oxides. That one was 1.6 to 1.8 times too high for five of nine films with much La or Zr, and only 0.4 to 0.6 of the four highest measured constants, those of Nb₂O₅, SrTa₂O₆, LaLuO₃ and a bismuth borate.", "electronic_dielectric_constant": 4.01, "static_dielectric_constant": 14.9, "mean_born_charges_e": {"Mg": 2.16, "O": -2.03, "Sn": 4.02}}, "notes_on_the_results": {"remarks": ["1 of the 6 melts showed Bragg peaks at first, and ended amorphous only when cooled again, faster."]}, "run_times": ["r²SCAN+rVV10 relaxation, perturbation theory with a field and Allen–Feldman sums in our DFT code, 6 runs (99 to 102 atoms): 518 to 709 s each on 16 vCPUs (AMD EPYC)."]}